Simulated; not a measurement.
{"series": "In on Pb's site in different crystals", "what_changes": "the host, in order of its band gap", "about": "These values are gathered from the members' own records, and the series may have further members that aren't given here. A pair of members is compared in the methods that have both. The methods disagree on it if two put it in opposite orders, each by more than any stated margin, and it's otherwise too close to tell if one is within that margin. Signs are counted likewise. A percentage is null where the mean size is within the margin. Agreement between methods doesn't show that they're right.", "quantities": [{"quantity": "the donor level, at which it stops being positive, in eV below the conduction-band bottom", "methods_and_checks": ["Each member is one guest atom in a supercell at one k-point, corrected for the cell's size, and usually by a larger cell in r²SCAN, which in narrow gaps has four. With VASP its structures were searched for in PBEsol and relaxed in r²SCAN, with rVV10 where that is named. The hybrids HSE06 and DD-RSH-CAM, in our DFT code, start mainly from those and from each other's, and r²SCAN's levels are set against HSE06's band edges, so the three aren't independent. Spin–orbit coupling is left out. Where an element has several sites, members may be on different ones. A value that isn't settled is left out, and the members' own records have further doubts. On 104 measured levels r²SCAN was 14% of the gap off on average, which passed our mark. It missed on 3d metals on a site and in Ge. On 105 measured levels HSE06 was 13% of the gap off on average, which passed our mark. It missed on 3d metals on a site, on interstitials and in Ge. On 98 measured levels DD-RSH-CAM was 16% of the gap off on average, which passed our mark. It missed on 3d metals on a site, on interstitials, in Ge, on single acceptors, on interstitial hydrogen and on 3d metals. The tests of the method as it's run here weren't blind: the calculation, and our rules for which values count, were refined after results on those cases had been seen, though nothing was fitted to them. In earlier blind tests against measurement, all three passed our mark on hydrogen and missed it on single donors, and r²SCAN passed it on 3d metals and missed it on single acceptors. A level in the gap is never negative, so the tally of signs says nothing here."], "members": [{"member": "PbSe (Fm-3m)", "note": "It is (+1/−1) in each method.", "r²SCAN+rVV10": 0.15, "HSE06": 0.16, "DD-RSH-CAM": 0.08}, {"member": "PbS (Fm-3m)", "note": "It is (+1/−1) in r²SCAN+rVV10 and HSE06. A hydrogen-like model gives it in DD-RSH-CAM.", "r²SCAN+rVV10": 0.07, "HSE06": 0.09, "DD-RSH-CAM": 0.0}, {"member": "PbTiO3 (P4mm)", "note": "It is (+1/−1) in each method.", "r²SCAN": 1.02, "HSE06": 1.06, "DD-RSH-CAM": 1.51}, {"member": "Pb2ZrTiO6 (R3m)", "note": "It is (+1/−1) in r²SCAN and HSE06.", "r²SCAN": 1.58, "HSE06": 1.74, "DD-RSH-CAM": 2.08}], "agreement": {"margin": 0.05, "all methods": {"on_each_member's_sign": {"agree": 3, "disagree": 0, "too_close_to_tell": 1}, "on_each_pair's_order": {"agree": 6, "disagree": 0}}, "DD-RSH-CAM against HSE06": {"on_each_member's_sign": {"agree": 3, "disagree": 0, "too_close_to_tell": 1}, "on_each_pair's_order": {"agree": 6, "disagree": 0}, "mean_difference": 0.155, "mean_absolute_difference_as_percent_of_the_mean_size": 31.5, "mean_absolute_difference_in_changes_between_members_as_percent_of_their_mean_size": 34.9}, "r²SCAN+rVV10 against HSE06": {"on_each_member's_sign": {"agree": 2, "disagree": 0}, "on_each_pair's_order": {"agree": 1, "disagree": 0}, "mean_difference": -0.015, "mean_absolute_difference_as_percent_of_the_mean_size": 12.0, "mean_absolute_difference_in_changes_between_members_as_percent_of_their_mean_size": 14.3}, "r²SCAN against HSE06": {"on_each_member's_sign": {"agree": 2, "disagree": 0}, "on_each_pair's_order": {"agree": 1, "disagree": 0}, "mean_difference": -0.1, "mean_absolute_difference_as_percent_of_the_mean_size": 7.1, "mean_absolute_difference_in_changes_between_members_as_percent_of_their_mean_size": 17.6}}}, {"quantity": "the acceptor level, at which it turns negative, in eV above the valence-band top", "methods_and_checks": ["Each member is one guest atom in a supercell at one k-point, corrected for the cell's size, and usually by a larger cell in r²SCAN, which in narrow gaps has four. With VASP its structures were searched for in PBEsol and relaxed in r²SCAN, with rVV10 where that is named. The hybrids HSE06 and DD-RSH-CAM, in our DFT code, start mainly from those and from each other's, and r²SCAN's levels are set against HSE06's band edges, so the three aren't independent. Spin–orbit coupling is left out. Where an element has several sites, members may be on different ones. A value that isn't settled is left out, and the members' own records have further doubts. On 104 measured levels r²SCAN was 14% of the gap off on average, which passed our mark. It missed on 3d metals on a site and in Ge. On 105 measured levels HSE06 was 13% of the gap off on average, which passed our mark. It missed on 3d metals on a site, on interstitials and in Ge. On 98 measured levels DD-RSH-CAM was 16% of the gap off on average, which passed our mark. It missed on 3d metals on a site, on interstitials, in Ge, on single acceptors, on interstitial hydrogen and on 3d metals. The tests of the method as it's run here weren't blind: the calculation, and our rules for which values count, were refined after results on those cases had been seen, though nothing was fitted to them. In earlier blind tests against measurement, all three passed our mark on hydrogen and missed it on single donors, and r²SCAN passed it on 3d metals and missed it on single acceptors. A level in the gap is never negative, so the tally of signs says nothing here."], "members": [{"member": "PbSe (Fm-3m)", "note": "It is (+1/−1) in each method.", "r²SCAN+rVV10": 0.57, "HSE06": 0.56, "DD-RSH-CAM": 0.46}, {"member": "PbS (Fm-3m)", "note": "It is (+1/−1) in r²SCAN+rVV10 and HSE06. None was found in DD-RSH-CAM.", "r²SCAN+rVV10": 0.73, "HSE06": 0.71}, {"member": "PbTiO3 (P4mm)", "note": "It is (+1/−1) in each method.", "r²SCAN": 2.04, "HSE06": 2.06, "DD-RSH-CAM": 2.35}, {"member": "Pb2ZrTiO6 (R3m)", "note": "It is (+1/−1) in r²SCAN and HSE06.", "r²SCAN": 2.3, "HSE06": 2.17, "DD-RSH-CAM": 2.4}], "agreement": {"margin": 0.05, "all methods": {"on_each_member's_sign": {"agree": 4, "disagree": 0}, "on_each_pair's_order": {"agree": 3, "disagree": 0, "too_close_to_tell": 1}}, "DD-RSH-CAM against HSE06": {"on_each_member's_sign": {"agree": 3, "disagree": 0}, "on_each_pair's_order": {"agree": 2, "disagree": 0, "too_close_to_tell": 1}, "mean_difference": 0.14, "mean_absolute_difference_as_percent_of_the_mean_size": 12.9, "mean_absolute_difference_in_changes_between_members_as_percent_of_their_mean_size": 24.2}, "r²SCAN+rVV10 against HSE06": {"on_each_member's_sign": {"agree": 2, "disagree": 0}, "on_each_pair's_order": {"agree": 1, "disagree": 0}, "mean_difference": 0.015, "mean_absolute_difference_as_percent_of_the_mean_size": 2.4, "mean_absolute_difference_in_changes_between_members_as_percent_of_their_mean_size": 6.7}, "r²SCAN against HSE06": {"on_each_member's_sign": {"agree": 2, "disagree": 0}, "on_each_pair's_order": {"agree": 1, "disagree": 0}, "mean_difference": 0.055, "mean_absolute_difference_as_percent_of_the_mean_size": 3.5, "mean_absolute_difference_in_changes_between_members_as_percent_of_their_mean_size": 136.4}}}, {"quantity": "formation energy from the elements at 0 K, with the Fermi level in mid-gap, in eV", "methods_and_checks": ["The guest comes from its element at 0 K, and any atom that it replaces returns to its own, so no compound limits their chemical potentials. The Fermi level is in the middle of HSE06's gap, and each method has its own lowest charge there. The elements have r²SCAN's structures and magnetic orders in each method, but for weak moments and moves worth under 0.05 eV, and any change that r²SCAN found in a larger supercell is added in each. Unless it's noted otherwise, the r²SCAN and rev-vdW-DF2 values are VASP's, shifted by our DFT code's difference from it on single points in r²SCAN. The HSE06 value comes from the same code and supercells as its levels, with no dispersion forces. The rev-vdW-DF2 value comes from single points in VASP on r²SCAN's structures and spins, at each charge within 0.5 eV of the lowest in r²SCAN. HSE06's and rev-vdW-DF2's formation energies haven't been checked against measurements."], "members": [{"member": "PbSe (Fm-3m)", "r²SCAN+rVV10": 0.29, "HSE06": 0.26, "rev-vdW-DF2": 0.38}, {"member": "PbS (Fm-3m)", "r²SCAN+rVV10": 0.09, "HSE06": 0.07, "rev-vdW-DF2": 0.3}, {"member": "PbTiO3 (P4mm)", "r²SCAN": 0.32, "HSE06": 0.32, "rev-vdW-DF2": 0.69}, {"member": "Pb2ZrTiO6 (R3m)", "r²SCAN": 0.42, "HSE06": 0.63, "rev-vdW-DF2": 0.51}], "agreement": {"margin": 0.1, "all methods": {"on_each_member's_sign": {"agree": 3, "disagree": 0, "too_close_to_tell": 1}, "on_each_pair's_order": {"agree": 3, "disagree": 1, "too_close_to_tell": 2}}, "rev-vdW-DF2 against HSE06": {"on_each_member's_sign": {"agree": 3, "disagree": 0, "too_close_to_tell": 1}, "on_each_pair's_order": {"agree": 3, "disagree": 1, "too_close_to_tell": 2}, "mean_difference": 0.15, "mean_absolute_difference_as_percent_of_the_mean_size": 65.6, "mean_absolute_difference_in_changes_between_members_as_percent_of_their_mean_size": 90.8}, "r²SCAN+rVV10 against HSE06": {"on_each_member's_sign": {"agree": 1, "disagree": 0, "too_close_to_tell": 1}, "on_each_pair's_order": {"agree": 1, "disagree": 0}, "mean_difference": 0.025, "mean_absolute_difference_as_percent_of_the_mean_size": 15.2, "mean_absolute_difference_in_changes_between_members_as_percent_of_their_mean_size": 5.3}, "r²SCAN against HSE06": {"on_each_member's_sign": {"agree": 2, "disagree": 0}, "on_each_pair's_order": {"agree": 0, "disagree": 0, "too_close_to_tell": 1}, "mean_difference": -0.105, "mean_absolute_difference_as_percent_of_the_mean_size": 22.1, "mean_absolute_difference_in_changes_between_members_as_percent_of_their_mean_size": 67.7}}}]}